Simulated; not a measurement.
{"series": "AlBr2* → AlBr* + Br*, on the clean faces of conductors", "what_changes": "the face", "about": "These values are gathered from the members' own records, and the series may have further members that aren't given here. A pair of members is compared in the methods that have both. The methods disagree on it if two put it in opposite orders, each by more than any stated margin, and it's otherwise too close to tell if one is within that margin. Signs are counted likewise. A percentage is null where the mean size is within the margin. Agreement between methods doesn't show that they're right.", "quantities": [{"quantity": "the reaction's energy, in eV", "methods_and_checks": ["Plane-wave PAW DFT. rev-vdW-DF2 made the structures and vibrations, from starts that learned potentials proposed, and r²SCAN+rVV10, optB88-vdW and RPBE are single points on those structures. optB88-vdW is close kin to rev-vdW-DF2, so their agreement shows little, and RPBE has no dispersion, so it binds large fragments too weakly. A star marks what is adsorbed. Each fragment is alone in its cell on a clean face, where a film that grows is crowded and rough. Energies are electronic, with no zero-point energy unless they say so. Against 9 binding energies of H, O and small molecules on Ru, Rh and Ir, derived from measurements, the mean absolute error was 0.33 eV (29% of the mean size) in rev-vdW-DF2, 0.49 (43%) in r²SCAN+rVV10, 0.33 (29%) in optB88-vdW and 0.29 (25%) in RPBE. In rev-vdW-DF2, all of them were too strong. RPBE's error is mostly that of NH₃ and two alkanes, which it binds too weakly or not at all. In rev-vdW-DF2, 7 differences between them of over 0.2 eV (0.61 on average) were 25% off, and 100% had the right sign. So rev-vdW-DF2 missed our pass mark (0.2 eV and 25%, with differences under 50% off and 85% right in sign). Trends between faces are barely tested. No measured case had a halogen, a precursor or a large ligand, or was on Mo or a compound. In all 26 whole reactions that were checked against tabulated enthalpies (of metal halides, carbonyls and RuO₄), all four methods put the way from the gaseous precursor to the film too far uphill, by a mean 1.6 to 1.9 eV a molecule (47% to 57% of the mean size). Their spread doesn't show this error, and how it's shared among the steps is unknown."], "members": [{"member": "Al₃Sc(111)", "rev-vdW-DF2": -0.15, "r²SCAN+rVV10": -0.23, "optB88-vdW": -0.12, "RPBE": -0.18}, {"member": "Al₃Ta(110)", "note": "AlBr* moves an atom of the slab by 0.83 Å, so it doesn't simply lie on the face as that was cut.", "rev-vdW-DF2": 0.45, "r²SCAN+rVV10": 0.61, "optB88-vdW": 0.42, "RPBE": 0.45}, {"member": "Al₃Ti(110)", "rev-vdW-DF2": 0.33, "r²SCAN+rVV10": 0.33, "optB88-vdW": 0.32, "RPBE": 0.24}, {"member": "D0₂₃-ZrAl₃(110)", "rev-vdW-DF2": 0.08, "r²SCAN+rVV10": 0.01, "optB88-vdW": 0.09, "RPBE": -0.01}, {"member": "Mo(110)", "rev-vdW-DF2": -0.8, "r²SCAN+rVV10": -0.87, "optB88-vdW": -0.77, "RPBE": -0.87}, {"member": "Mo(111)", "rev-vdW-DF2": -0.46, "r²SCAN+rVV10": -0.54, "optB88-vdW": -0.45, "RPBE": -0.39}, {"member": "W(110)", "note": "AlBr2* is 0.36 eV higher in rev-vdW-DF2 in the lowest pose found with no bond past the usual limit.", "rev-vdW-DF2": -0.37, "r²SCAN+rVV10": -0.42, "optB88-vdW": -0.38, "RPBE": -0.43}, {"member": "γ-TiAl(110)", "rev-vdW-DF2": 0.22, "r²SCAN+rVV10": 0.24, "optB88-vdW": 0.21, "RPBE": 0.18}], "agreement": {"margin": 0.05, "all methods but RPBE": {"on_each_member's_sign": {"agree": 7, "disagree": 0, "too_close_to_tell": 1}, "on_each_pair's_order": {"agree": 28, "disagree": 0}}, "all methods": {"on_each_member's_sign": {"agree": 7, "disagree": 0, "too_close_to_tell": 1}, "on_each_pair's_order": {"agree": 27, "disagree": 0, "too_close_to_tell": 1}}, "r²SCAN+rVV10 against rev-vdW-DF2": {"on_each_member's_sign": {"agree": 7, "disagree": 0, "too_close_to_tell": 1}, "on_each_pair's_order": {"agree": 28, "disagree": 0}, "mean_difference": -0.0213, "mean_absolute_difference_as_percent_of_the_mean_size": 18.5, "mean_absolute_difference_in_changes_between_members_as_percent_of_their_mean_size": 16.4}, "optB88-vdW against rev-vdW-DF2": {"on_each_member's_sign": {"agree": 8, "disagree": 0}, "on_each_pair's_order": {"agree": 28, "disagree": 0}, "mean_difference": 0.0025, "mean_absolute_difference_as_percent_of_the_mean_size": 4.9, "mean_absolute_difference_in_changes_between_members_as_percent_of_their_mean_size": 4.8}, "RPBE against rev-vdW-DF2": {"on_each_member's_sign": {"agree": 7, "disagree": 0, "too_close_to_tell": 1}, "on_each_pair's_order": {"agree": 27, "disagree": 0, "too_close_to_tell": 1}, "mean_difference": -0.0387, "mean_absolute_difference_as_percent_of_the_mean_size": 15.7, "mean_absolute_difference_in_changes_between_members_as_percent_of_their_mean_size": 11.6}}}, {"quantity": "the barrier, as the rise from the reactants to the highest of them, the top and the products, in eV", "methods_and_checks": ["Plane-wave PAW DFT. rev-vdW-DF2 made the structures and vibrations, from starts that learned potentials proposed, and r²SCAN+rVV10, optB88-vdW and RPBE are single points on those structures. optB88-vdW is close kin to rev-vdW-DF2, so their agreement shows little, and RPBE has no dispersion, so it binds large fragments too weakly. A star marks what is adsorbed. Each fragment is alone in its cell on a clean face, where a film that grows is crowded and rough. Energies are electronic, with no zero-point energy unless they say so. Against 15 barriers of small molecules on Ru, Rh, Ir and NiAl, derived from measurements (three are those of functionals that match molecular beams, one of them RPBE), the mean absolute error was 0.41 eV (46% of the mean size) in rev-vdW-DF2, 0.50 (55%) in r²SCAN+rVV10, 0.35 (39%) in optB88-vdW and 0.16 (18%) in RPBE. On average rev-vdW-DF2 put the 7 from the gas 0.56 eV (77%) too low, the 5 splittings on the surface 0.29 eV (31%) too low and the 3 recombinations 0.28 eV (22%) too high. In rev-vdW-DF2, 29 differences between them of over 0.2 eV (0.87 on average) were 58% off, and 86% had the right sign. So rev-vdW-DF2 missed our pass mark (0.2 eV and 25%, with differences under 50% off and 85% right in sign). RPBE met it. Trends between faces are barely tested. No measured case had a halogen, a precursor or a large ligand, or was on Mo or a silicide. In all 26 whole reactions that were checked against tabulated enthalpies (of metal halides, carbonyls and RuO₄), all four methods put the way from the gaseous precursor to the film too far uphill, by a mean 1.6 to 1.9 eV a molecule (47% to 57% of the mean size). Their spread doesn't show this error, and how it's shared among the steps is unknown."], "members": [{"member": "Al₃Sc(111)", "rev-vdW-DF2": 0.12, "r²SCAN+rVV10": 0.12, "optB88-vdW": 0.13, "RPBE": 0.1}, {"member": "Al₃Ta(110)", "note": "AlBr* moves an atom of the slab by 0.83 Å, so it doesn't simply lie on the face as that was cut.", "rev-vdW-DF2": 0.62, "r²SCAN+rVV10": 0.7, "optB88-vdW": 0.58, "RPBE": 0.52}, {"member": "Al₃Ti(110)", "rev-vdW-DF2": 0.33, "r²SCAN+rVV10": 0.35, "optB88-vdW": 0.32, "RPBE": 0.3}, {"member": "D0₂₃-ZrAl₃(110)", "rev-vdW-DF2": 0.23, "r²SCAN+rVV10": 0.26, "optB88-vdW": 0.23, "RPBE": 0.21}, {"member": "Mo(110)", "note": "On the lowest proposed path DFT found no saddle, and its start relaxed straight to the products.", "rev-vdW-DF2": 0.0, "r²SCAN+rVV10": 0.0, "optB88-vdW": 0.0, "RPBE": 0.0}, {"member": "Mo(111)", "rev-vdW-DF2": 0.08, "r²SCAN+rVV10": 0.1, "optB88-vdW": 0.05, "RPBE": 0.05}, {"member": "W(110)", "note": "The Al–Br distance is already 3.11 Å in the minimum before this saddle, as such a bond is stretched in the reactant too. AlBr2* is 0.36 eV higher in rev-vdW-DF2 in the lowest pose found with no bond past the usual limit.", "rev-vdW-DF2": 0.01, "r²SCAN+rVV10": 0.03, "optB88-vdW": 0.0, "RPBE": 0.02}, {"member": "γ-TiAl(110)", "rev-vdW-DF2": 0.29, "r²SCAN+rVV10": 0.33, "optB88-vdW": 0.28, "RPBE": 0.29}], "agreement": {"margin": 0.05, "all methods but RPBE": {"on_each_member's_sign": {"agree": 5, "disagree": 0, "too_close_to_tell": 3}, "on_each_pair's_order": {"agree": 22, "disagree": 0, "too_close_to_tell": 6}}, "all methods": {"on_each_member's_sign": {"agree": 5, "disagree": 0, "too_close_to_tell": 3}, "on_each_pair's_order": {"agree": 22, "disagree": 0, "too_close_to_tell": 6}}, "r²SCAN+rVV10 against rev-vdW-DF2": {"on_each_member's_sign": {"agree": 6, "disagree": 0, "too_close_to_tell": 2}, "on_each_pair's_order": {"agree": 25, "disagree": 0, "too_close_to_tell": 3}, "mean_difference": 0.0262, "mean_absolute_difference_as_percent_of_the_mean_size": 12.5, "mean_absolute_difference_in_changes_between_members_as_percent_of_their_mean_size": 11.8}, "optB88-vdW against rev-vdW-DF2": {"on_each_member's_sign": {"agree": 5, "disagree": 0, "too_close_to_tell": 3}, "on_each_pair's_order": {"agree": 22, "disagree": 0, "too_close_to_tell": 6}, "mean_difference": -0.0112, "mean_absolute_difference_as_percent_of_the_mean_size": 6.5, "mean_absolute_difference_in_changes_between_members_as_percent_of_their_mean_size": 7.9}, "RPBE against rev-vdW-DF2": {"on_each_member's_sign": {"agree": 5, "disagree": 0, "too_close_to_tell": 3}, "on_each_pair's_order": {"agree": 23, "disagree": 0, "too_close_to_tell": 5}, "mean_difference": -0.0238, "mean_absolute_difference_as_percent_of_the_mean_size": 12.5, "mean_absolute_difference_in_changes_between_members_as_percent_of_their_mean_size": 15.1}}}]}